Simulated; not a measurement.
{"formula": "SrAuSb", "space_group": "I4_1md", "property": "relaxed structure and formation energy", "method": {"name": "r²SCAN+rVV10", "program": "dft"}, "notes": ["A learned potential took the relaxation's first steps, and DFT finished it. No distortion of lower symmetry was looked for, except any that an order of spins or orbitals brings, so the crystal may be unstable against one.", "The values with spin–orbit coupling rest on a further run, with no atom moved. All the others leave it out.", "The hull is built from a list of measured and predicted phases of these elements, in the same method. Most of those were relaxed by a learned potential and then loosely by DFT, which in a few left the potential's cell as it was.", "In our tests the cohesive energies of 22 transition metals missed by 0.4 eV per atom on average, and a compound carries its elements' errors in proportion.", "The states at the Fermi level are averaged over about 0.1 eV.", "The formation energy is relative to fcc Sr (ferromagnetic in r²SCAN+rVV10, unlike the real metal; the moments lower that metal by about 8 meV per Sr atom), fcc Au and rhombohedral Sb."], "structure": {"cell": {"a": 4.571, "c": 16.269}, "sites": [["Sr", "4a", 0, 0, 0], ["Au", "4a", 0, 0, 0.4189], ["Sb", "4a", 0, 0, 0.5842]], "relaxed_in": "r²SCAN+rVV10", "before_relaxation": {"source": "a calculated one from the Alexandria database", "space_group": "I4_1md", "cell": {"a": 4.631, "c": 16.478}, "sites": [["Sr", "4a", 0, 0, 0], ["Au", "4a", 0, 0, 0.4188], ["Sb", "4a", 0, 0, 0.5841]]}}, "values": {"formation_energy_eV_per_atom": -0.926, "energy_above_hull_meV_per_atom": 75, "cohesive_energy_eV_per_atom": 3.78, "band_gap_eV": 0.0, "states_at_fermi_level_per_eV_per_atom": 0.28, "unenhanced_sommerfeld_coefficient_mJ_per_K2_per_mol_of_atoms": 0.66, "density_g_per_cm3": 7.94, "volume_Å3_per_atom": 28.32, "magnetic_order": "none", "formation_energy_with_spin_orbit_eV_per_atom": -0.934, "band_gap_with_spin_orbit_eV": 0.0, "states_at_fermi_level_with_spin_orbit_per_eV_per_atom": 0.28, "dimensions_of_bonding": 3, "is_polar": true, "nearest_neighbours_Å": {"Au–Sb": 2.67, "Sr–Au": 3.49}, "neighbours": {"Sr": "6 Au (4 at 3.49 and 2 at 3.57 Å) and 6 Sb (4 at 3.51 and 2 at 3.54 Å)", "Au": "3 Sb (2 at 2.67 and 1 at 2.69 Å) and 6 Sr (4 at 3.49 and 2 at 3.57 Å)", "Sb": "3 Au (2 at 2.67 and 1 at 2.69 Å) and 6 Sr (4 at 3.51 and 2 at 3.54 Å)"}, "lowest_mixture_of_other_formulas": [{"formula": "Sr3Au4Sb2", "space_group": "C2/m", "share_of_atoms": 0.75, "formation_energy_eV_per_atom": -0.886, "structure_is_from": "Alexandria"}, {"formula": "SrSb2", "space_group": "P2_1/m", "share_of_atoms": 0.25, "formation_energy_eV_per_atom": -0.818, "structure_is_from": "the Materials Project"}], "energy_above_that_mixture_meV_per_atom": -57}, "measured": ["Measured on SrSbAu (P63/mmc): volume 27.40 Å³/atom (diffraction)."], "notes_on_the_results": {"notes": ["The crystal lies 75 meV per atom above another structure of this formula, in space group P6_3/mmc. That structure has a formation energy of −1.002 eV per atom and 27.7 Å³ per atom, and is listed with 6 atoms in its primitive cell. On its own mesh of k-points, that structure's gap is zero in r²SCAN+rVV10.", "No lower state came from starting with parallel spins.", "It has no gap, as the valence and conduction bands overlap, by at least 0.47 eV.", "With spin–orbit coupling it has no gap, as the valence and conduction bands overlap by at least 0.46 eV. Without it there is none, as they overlap by at least 0.47 eV. The two overlaps come from different k-points, so a change in them needn't all be the coupling's."], "on_the_method": {"known_error": "On compounds with a large volume per atom in our tests, it missed measured formation enthalpies by 0.06 eV per atom and volumes by 1.7% on average. Its competing phases and elements may have used any of our builds. Put on one zero, their energies agreed within 0.13 meV per atom in nine of ten, but about one magnetic run in fifty ended in another state."}}, "run_times": {"relaxation_and_ground_state": ["The learned potential PET-MAD, first guess at the structure, which DFT may not use (6 atoms): 14 s on 4 vCPUs (Intel Xeon).", "r²SCAN+rVV10 single point, 5 runs (6 atoms): from 7 s (243 k-points, light settings) to 17 s (243 k-points, spin-polarised, light settings) on 4 vCPUs (Intel Xeon), summing to 70 s.", "r²SCAN+rVV10 relaxation (6 atoms, 243 k-points, 5 steps): 13 s on 4 vCPUs (AMD EPYC).", "r²SCAN+rVV10 single point with band energies, 2 runs (6 atoms, 288 k-points): 10 s (bands at 128 k-points) and 14 s (bands at 388 k-points) on 16 vCPUs.", "r²SCAN+rVV10 single point with band energies, 2 runs (6 atoms, 288 k-points, bands at 11 k-points): 14 to 18 s each on 4 vCPUs (Intel Xeon).", "r²SCAN+rVV10 single point with density of states (6 atoms, 147 k-points, 1,176-point k-mesh for the density of states): 21 s on 4 vCPUs (Intel Xeon).", "r²SCAN+rVV10+SOC single point with density of states (6 atoms, 147 k-points, 1,176-point k-mesh for the density of states): 19 s on 16 vCPUs (Intel Xeon).", "r²SCAN+rVV10+SOC single point with band energies (6 atoms, 147 k-points, bands at 10 k-points): 12 s on 16 vCPUs (Intel Xeon).", "Together these used 25 vCPU-minutes."]}}